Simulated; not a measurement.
{"formula": "Zr4Ag3Au", "space_group": "P4mm", "property": "relaxed structure and formation energy", "method": {"name": "r²SCAN", "program": "dft", "known_error": "On alloys and other crystals with few anions or none in our tests, it missed measured formation enthalpies by 0.05 eV per atom and volumes by 1.5% on average. Its competing phases and elements may have used any of our builds. Put on one zero, their energies agreed within 0.13 meV per atom in nine of ten, but about one magnetic run in fifty ended in another state."}, "notes": ["A learned potential took the relaxation's first steps, and DFT finished it. No distortion of lower symmetry was looked for, except any that an order of spins or orbitals brings, so the crystal may be unstable against one.", "The values with spin–orbit coupling rest on a further run, with no atom moved. All the others leave it out.", "The hull is built from a list of measured and predicted phases of these elements, in the same method. Most of those were relaxed by a learned potential and then loosely by DFT, which in a few left the potential's cell as it was.", "In our tests the cohesive energies of 22 transition metals missed by 0.4 eV per atom on average, and a compound carries its elements' errors in proportion.", "The states at the Fermi level are averaged over about 0.1 eV.", "A label such as Zr1 counts that element's sites, in the structure's order.", "The formation energy is relative to ω-Zr (lower in r²SCAN than its usual form), fcc Ag and fcc Au.", "Our list of phases has no other structure of this formula, so none was compared."], "values": {"formation_energy_eV_per_atom": -0.248, "energy_above_hull_meV_per_atom": 0, "cohesive_energy_eV_per_atom": 4.6, "band_gap_eV": 0.0, "states_at_fermi_level_per_eV_per_atom": 0.55, "unenhanced_sommerfeld_coefficient_mJ_per_K2_per_mol_of_atoms": 1.29, "density_g_per_cm3": 9.21, "volume_Å3_per_atom": 19.95, "magnetic_order": "none", "formation_energy_with_spin_orbit_eV_per_atom": -0.257, "band_gap_with_spin_orbit_eV": 0.0, "states_at_fermi_level_with_spin_orbit_per_eV_per_atom": 0.54, "dimensions_of_bonding": 3, "is_polar": true, "nearest_neighbours_Å": {"Ag–Ag": 2.88, "Zr–Au": 2.89, "Zr–Ag": 2.92}, "neighbours": {"Zr1": "6 Ag (4 at 2.94, 1 at 3.08 and 1 at 3.47 Å) and 8 Zr (4 at 3.11 and 4 at 3.49 Å)", "Zr2": "4 Ag at 2.92 Å, 2 Au at 3.11 and 3.44 Å and 8 Zr (4 at 3.14 and 4 at 3.49 Å)", "Zr3": "2 Au at 2.89 Å, 4 Ag (2 at 2.93, 1 at 3.06 and 1 at 3.49 Å) and 8 Zr (2 at 3.11, 2 at 3.14 and 4 at 3.49 Å)", "Ag1": "4 Ag at 2.88 Å and 6 Zr (4 at 2.93, 1 at 3.08 and 1 at 3.47 Å)", "Ag2": "2 Ag at 2.88 Å, 6 Zr (5 at 2.92 to 3.06 and 1 at 3.49 Å) and 2 Au at 2.92 Å", "Au": "6 Zr (4 at 2.89, 1 at 3.11 and 1 at 3.44 Å) and 4 Ag at 2.92 Å"}, "lowest_mixture_of_other_formulas": [{"formula": "ZrAg", "space_group": "P4/nmm", "share_of_atoms": 0.5, "formation_energy_eV_per_atom": -0.123, "structure_is_from": "the Materials Project"}, {"formula": "Zr2AgAu", "space_group": "Pmma", "share_of_atoms": 0.5, "formation_energy_eV_per_atom": -0.369, "structure_is_from": "OQMD"}], "energy_above_that_mixture_meV_per_atom": -2}, "structure": {"cell": {"a": 4.938, "c": 6.548}, "sites": [["Zr", "1a", 0, 0, 0], ["Zr", "1b", 0.5, 0.5, 0.0078], ["Zr", "2c", 0.5, 0, 0.7118], ["Ag", "1a", 0, 0, 0.4701], ["Ag", "2c", 0.5, 0, 0.2447], ["Au", "1b", 0.5, 0.5, 0.4825]], "relaxed_in": "r²SCAN", "before_relaxation": {"source": "a calculated one from the Open Quantum Materials Database", "space_group": "P4mm", "cell": {"a": 4.969, "c": 6.526}, "sites": [["Zr", "1a", 0, 0, 0], ["Zr", "1b", 0.5, 0.5, 0.0068], ["Zr", "2c", 0.5, 0, 0.7146], ["Ag", "1a", 0, 0, 0.4738], ["Ag", "2c", 0.5, 0, 0.2441], ["Au", "1b", 0.5, 0.5, 0.4847]]}}, "notes_on_the_results": {"notes": ["The relaxed crystal is itself among the listed phases, one from OQMD.", "No lower state came from starting with parallel spins."]}, "run_times": {"relaxation_and_ground_state": ["r²SCAN single point, 5 runs (8 atoms): from 9 s (192 k-points, light settings) to 19 s (588 k-points) on 4 vCPUs (AMD EPYC), summing to 69 s.", "r²SCAN relaxation (8 atoms, 256 k-points, 5 steps): 24 s on 4 vCPUs (AMD EPYC).", "r²SCAN relaxation (8 atoms, 588 k-points, 4 steps): 13 s on 16 vCPUs (AMD EPYC).", "r²SCAN single point with band energies (8 atoms, 256 k-points, bands at 149 k-points): 34 s on 4 vCPUs (AMD EPYC).", "r²SCAN single point with density of states (8 atoms, 108 k-points, 864-point k-mesh for the density of states): 24 s on 4 vCPUs (AMD EPYC).", "r²SCAN+SOC single point with density of states (8 atoms, 108 k-points, 864-point k-mesh for the density of states): 22 s on 16 vCPUs (AMD EPYC).", "Together these used 19 vCPU-minutes."]}}